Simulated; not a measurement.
{"formula": "Rb2PtC2", "space_group": "P-3m1", "property": "surface energy and band edges", "of": {"face": "(2 1 -3 0)", "termination": "Rb, with PtC2 at 0.59 Å beneath it as cut"}, "method": {"name": "r²SCAN on a slab, with HSE06 for the band edges that are marked so", "program": "dft", "known_error": "In our tests on ten faces, ionisation energies were on average 0.4 eV off in HSE06 and 0.8 in r²SCAN, and up to 1.1 and 1.7 too low (MgO), and seven faces' affinities 0.3 and 0.4 eV off on average, and up to 0.9 and 1.2; the surface energy is untested."}, "notes": ["The band edges are the crystal's own, and leave out the face's states in the gap.", "The cut breaks 16.1 Rb–C (3.16 to 3.59 Å) bonds per nm², for the two new faces together.", "The slab is bare and stoichiometric. A learned potential (PET-OMat) chose its cut and starting positions, from which r²SCAN relaxed it, with its middle held. A reconstruction may have been missed.", "The remaining notes are on the crystal's structure and ground state.", "In an intermetallic compound, boride, carbide or silicide of a transition metal, the gap in r²SCAN can be too wide as well as too narrow.", "With spin–orbit coupling a gap in r²SCAN is usually too narrow, so it needn't be nearer the real one than the gap without."], "caution": "Some of these results are doubtful; see the notes after them.", "structure": {"cell": {"a": 5.397, "c": 5.207}, "sites": [["Rb", "2d", "1/3", "2/3", 0.281], ["Pt", "1a", 0, 0, 0], ["C", "2c", 0, 0, 0.3784]], "relaxed_in": "r²SCAN", "starting_structure": "a measured one from the Crystallography Open Database", "slab": {"atoms": 45, "thickness_A": 15.9, "surface_cell": {"a": 5.21, "b": 14.28, "gamma": 90.0}}}, "values": {"surface_energy_J_per_m2": 0.35, "ionisation_energy_eV": 2.65, "electron_affinity_eV": 1.41, "ionisation_energy_hse06_eV": 3.05, "electron_affinity_hse06_eV": 1.26, "gap_at_face_eV": 0.42, "filled_surface_states_above_valence_top_eV": 0.82, "tensile_surface_stress_averaged_over_directions_N_per_m": 0.2, "outer_atoms_move_out_from_slab_middle_A": {"Rb": -0.05}}, "ground_state": {"method": "r²SCAN", "program": "dft", "energy_above_hull_meV_per_atom": 0, "magnetic_order": "none"}, "notes_on_the_results": {"notes": ["The final run, on a finer mesh than the relaxation's, leaves forces of up to 0.18 eV/Å, so the moves are rough.", "The values leave out spin–orbit coupling, which takes the crystal's gap from 1.24 to 0.92 eV, and can move both band edges."]}, "run_times": {"this_property": ["The learned potential PET-OMat, first guess at the structure, which DFT may not use (5 atoms): 12 s on 4 vCPUs (AMD EPYC).", "The learned potential PET-OMat, screening and relaxations of candidate slabs, 3 runs (at most 128 atoms): from 53 s (1 face) to 3.2 min (12 faces) on 16 vCPUs (AMD EPYC), summing to 5.2 min.", "r²SCAN relaxation in a fixed cell, 6 runs (cell with vacuum): from 16 s (15 atoms, 12 k-points, 5 steps) to 45 s (45 atoms, 10 k-points, 6 steps) on 16 vCPUs (AMD EPYC), summing to 2.7 min.", "r²SCAN single point, 7 runs: from 10 s (5 atoms, 96 k-points) to 28 s (30 atoms, 8 k-points, cell with vacuum) on 4 vCPUs (AMD EPYC), summing to 2.2 min.", "r²SCAN single point, 5 runs (cell with vacuum): from 12 s (30 atoms, 18 k-points) to 32 s (45 atoms, 12 k-points) on 16 vCPUs (AMD EPYC), summing to 1.7 min.", "r²SCAN single point with band energies, 3 runs (cell with vacuum): from 21 s (25 atoms, 16 k-points, bands at 28 k-points) to 66 s (45 atoms, 12 k-points, bands at 22 k-points) on 16 vCPUs (AMD EPYC), summing to 2.5 min.", "r²SCAN single point with band energies, 2 runs (5 atoms, bands at 1 k-point): 5 s (5×5×5 k-mesh) and 5 s (4×4×4 k-mesh) on 4 vCPUs (AMD EPYC).", "HSE06 single point with band energies (5 atoms, 5×5×5 k-mesh, bands at 7 k-points): 11 s on 16 vCPUs (AMD EPYC).", "HSE06 single point, 3 runs (cell with vacuum): from 17 s (15 atoms, 9 k-points) to 2.0 min (30 atoms, 8 k-points) on 16 vCPUs (AMD EPYC), summing to 3.2 min.", "Together these used 4.3 vCPU-hours.", "These runs were for 3 cuts of its faces together."]}}